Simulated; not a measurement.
{"formula": "WMoSe4", "space_group": "P-6m2", "property": "a calculation that gave no result", "of": {"calculation": "a search for hops in a learned potential", "settings": {"ion": "Se", "by": "interstitial", "charge": 0}}, "method": {"name": "a search for hops in a learned potential, for the crystal as relaxed in r²SCAN+rVV10", "program": "UPET 0.3.1, and the DFT code"}, "caution": "The crystal's structure or ground state is in some doubt; see the notes after the results.", "structure": {"cell": {"a": 3.305, "c": 13.125}, "sites": [["W", "1a", 0, 0, 0], ["Mo", "1d", "1/3", "2/3", 0.5], ["Se", "2h", "1/3", "2/3", 0.1267], ["Se", "2i", "2/3", "1/3", 0.3737]], "relaxed_in": "r²SCAN+rVV10", "starting_structure": "a calculated one from the Open Quantum Materials Database"}, "ground_state": {"method": "r²SCAN+rVV10", "program": "dft", "energy_above_hull_meV_per_atom": 3, "magnetic_order": "none"}, "notes_on_the_results": {"notes": ["No barrier is given for interstitial Se in a neutral cell in all three directions, since the search in the learned potential failed to reach the saddle of a hop that may decide the barrier, and a second search, in PET-OMat, gave no sound path either. So DFT had no sound path to calculate. The search ran in the learned potential PET-MAD, in a supercell of 48 atoms that repeats every 8.7 Å, with the crystal's lattice held. The interstitial and its saddles were then relaxed again in a cell of 288 atoms (18.4 Å), whose energies are given. The potential has no notion of charge. The interstitial can rest in several forms. Form A is at (0.54, 0.46, 0.25), with 2 Se at 2.26 to 2.44 Å. Form B, which is 0.01 eV higher, is at (0.54, 0.07, 0.25), with 2 Se at 2.27 to 2.43 Å. Form C, which is 0.62 eV higher, is at (0.00, 0.00, 0.26), with 1 W at 3.58 Å and 6 Se at 2.59 to 2.77 Å. Energies are counted from the interstitial's lowest form. The interstitial's lowest hops are one from form A to form B, of 1.27 Å along a, with its saddle at 0.08 eV; one from form B to form B, of 1.30 Å along [110], at 0.09 eV; one from form A to form B, of 2.02 Å along a, at 0.29 eV. Of 40 candidate hops, 3 were followed to a saddle. Halfway along, and roughly relaxed by the potential in the smaller cell, 2 hops whose saddles weren't reached lie at 3.29 eV and 3.49 eV. The search broke down there, so that is no result. The search was then repeated with PET-OMat as the potential. Halfway along, and roughly relaxed by the potential in the smaller cell, 4 hops whose saddles weren't reached lie at 0.28 eV, 0.32 eV, 3.20 eV and 3.56 eV. The search broke down there, so that is no result. 2 of their bands had their highest images at 1.35 eV and 0.48 eV when given up, which is no result either. Every barrier, place, length and energy here, but the perfect crystal's, comes from structures that the learned potential relaxed and DFT didn't. For such a defect a potential can be much farther from DFT than for a simple ion in a salt. Fixed settings of the search for hops, unless a run says otherwise: BFGS relaxes the defect's forms to 0.015 eV/Å or for 150 steps, whichever comes first. Each hop is first relaxed halfway along, in up to 5 of the roomiest ways past the atoms in between. Only hops that may bear on a barrier, and a few more, get a band, by one of those ways. Another way gets one only if its middle lies below that band's top, so a lower way can be missed. A band starts with 5 to 9 images between its ends, and has springs of 1 eV/Å² and the improved tangent. FIRE moves it to 0.3 eV/Å or for 25 steps, and then, with its top image climbing and looser limits for the others, to 0.04 eV/Å or for 80 steps. A band that passes a resting place is split there. A top image that hasn't settled is then moved on its own, by BFGS. A hop is given up if its ends relax to other places, if over 0.12 eV/Å is left on its top image, or if an atom jumps over 2.2 Å between images. In a larger cell BFGS relaxes each form and saddle to 0.01 eV/Å or for 110 steps, with a saddle kept from moving along its band. Any band still running 120 minutes into the search is stopped, and so is any relaxation at 180 minutes. In the supercell the potential has 0.29 eV for the saddle that limits its own easiest path, and on the same structures, with no atom moved, a second potential, PET-OMat, has 0.36 eV.", "The remaining notes are on the crystal's structure and ground state.", "The crystal's relaxation began in space group Amm2 with 6 atoms in the primitive cell, and ended within 0.03 Å of the higher symmetry of space group P-6m2.", "At its size, the gap in r²SCAN+rVV10 is typically 20 to 40% too narrow, by our tests, and can be under half the real one."]}, "run_times": {"this_calculation": ["The learned potential PET-MAD, relaxations and nudged elastic bands for an interstitial's hops, then single points of the smaller cell in PET-OMat (49 atoms, at least 3 paths, minima and saddles relaxed again with 289 atoms): 18 min on 16 vCPUs (AMD EPYC).", "The learned potential PET-OMat, relaxations and nudged elastic bands for an interstitial's hops, then single points of the smaller cell in PET-MAD (49 atoms, at least 21 paths, minima and saddles relaxed again with 289 atoms): 52 min on 16 vCPUs (Intel Xeon).", "Together these used 19 vCPU-hours."]}}